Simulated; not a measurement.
{"formula": "Ba2Ga6O11", "space_group": "Pnnm", "property": "point defect", "of": {"defect": "interstitial Ga"}, "method": {"name": "r²SCAN supercell at one k-point, searched from several starting structures in PBEsol, relaxed in VASP, given its energies by single points in our DFT code, corrected for its size, and set against HSE06's band edges", "program": "VASP 6.6.1 for the supercells' structures, with our DFT code for their energies, our DFT code for the band edges and the permittivity, and pydefect 0.10.1 for the correction", "known_error": "This sort of defect wasn't checked systematically, but donors' levels deeper than 0.1 eV were 0.4 eV from measured ones on average, and anion vacancies' 0.6 eV; formation energies were 0.5 eV off for Schottky and Frenkel pairs, nearly all in halides, and a like calculation of neutral oxygen vacancies was 0.8 eV off. All those tests but the oxygen vacancies' had VASP's energies for the supercells, and not our DFT code's. The cells weren't relaxed again in our DFT code, which would usually change the energies only slightly. A capture's relaxation and emission peak are more sensitive to that."}, "notes": ["Charges from +3 to −1 were calculated, in a supercell of 152 atoms whose images lie 10.2 Å apart. There, at one mean-value k-point, away from Γ, VASP relaxed twelve defect structures with PBEsol, and then, with r²SCAN, the best at each charge that the defect held. A relaxation stops, often at its first step in the second functional, once it is predicted to gain under 4 meV more in the first or 8 meV in the second, and that gain is counted. One that runs out of steps may have up to 50 meV left. The size correction (after Kumagai and Oba) uses a static permittivity of 11.5 to 13.1 by axis.", "The remaining notes are on the crystal's structure and ground state.", "The gap in r²SCAN is typically 20 to 30% too narrow, by our tests."], "values": {"host_band_gap_eV": 4.54, "stable_charges": [3, 1, 0], "transition_levels": [{"charges": "+3/+1", "above_valence_band_eV": 2.8, "below_conduction_band_eV": 1.74}, {"charges": "+1/0", "above_valence_band_eV": null, "below_conduction_band_eV": null}], "formation_energy_with_fermi_level_at_valence_band_top_eV": {"+3": -6.54, "+2": -3.23, "+1": -0.93, "0": null, "-1": 8.08}, "formation_energy_with_fermi_level_in_mid_gap_eV": 0.27, "growth_for_these_energies": {"favours_the_defect": "most", "chemical_potentials_from_elements_at_0_K_eV": {"Ga": 0.0}, "in_equilibrium_with": ["elemental Ga"]}, "opposite_growth": {"chemical_potentials_from_elements_at_0_K_eV": {"Ga": -3.67}, "in_equilibrium_with": ["O₂ gas at 1000 K and 1 bar", "solid BaGa₂O₄ (structure by analogy)"], "adds_to_formation_energy_eV": 3.67}, "unpaired_electrons": {"+3": 0, "+1": 0, "0": null}}, "structure": {"cell": {"a": 5.096, "b": 22.998, "c": 8.805}, "sites": [["Ba", "4g", 0.0335, 0.155, 0], ["Ba", "4g", 0.3936, 0.6402, 0], ["Ga", "2a", 0, 0, 0], ["Ga", "2c", 0, 0.5, 0], ["Ga", "4e", 0, 0, 0.3328], ["Ga", "8h", 0.0103, 0.4272, 0.3207], ["Ga", "8h", 0.1137, 0.2868, 0.2058], ["O", "4g", 0.0605, 0.2989, 0], ["O", "4g", 0.3275, 0.0546, 0], ["O", "4g", 0.3279, 0.456, 0], ["O", "8h", 0.0063, 0.6529, 0.3208], ["O", "8h", 0.0278, 0.7835, 0.2632], ["O", "8h", 0.1442, 0.951, 0.1633], ["O", "8h", 0.1777, 0.548, 0.1576]], "relaxed_in": "r²SCAN", "starting_structure": "a calculated one from the Materials Project"}, "ground_state": {"method": "r²SCAN", "program": "our DFT code", "energy_above_hull_meV_per_atom": 0, "magnetic_order": "none"}, "notes_on_the_results": {"notes": ["Aligned by the mean electrostatic potential, HSE06's valence-band top lies 0.76 eV below r²SCAN's, and its conduction-band bottom 0.34 eV above r²SCAN's, whose gap is 3.44 eV with the supercell's settings. Unless it is said below, a deep level stays put while those edges move, so its depth changes by that edge's shift.", "The formation energies and levels are from single points in our DFT code with r²SCAN, at the same k-point, on the structures that VASP relaxed: the perfect cell's and the defect's at charges of +3, +2, +1, 0 and −1. The elements' energies are our DFT code's too, as the chemical potentials are. The structures, the spins, the orbitals that decide which states count and the relaxation that follows a capture are VASP's. So are r²SCAN's own gap and band edges above, and the energy by which the perfect crystal traps a carrier, which therefore compares only roughly with the energies here.", "The level (+3/+1) takes more than one electron at once (negative U), and there the charge +2 lies 0.50 eV higher. It isn't known whether the defect can turn negative.", "At a charge of +3, it has 4 O at 1.83 to 1.88 Å. At a charge of +1, it has 2 O at 2.11 Å. At a charge of 0, with one unpaired electron and 46% of the atoms' spin on one Ga, it has 2 O at 2.19 Å.", "O₂ is taken as no richer than at 1000 K and 1 bar, and all else is at 0 K. With the Fermi level near enough to the valence-band top its energy is below zero, so it would form until it had pushed the Fermi level back.", "Each charge's spin was chosen at a k-point that splits degenerate levels, and in PBEsol unless another came close there, so a higher one may be the true one. Only its likeliest places were calculated, so a lower one may have been missed. Only the nearest neighbours are listed, so longer bonds may be left out. HSE06 often makes so wide a gap too narrow, by a few tenths of an eV or, in the widest, by over 2 eV, so levels may lie further from one edge or both than is given, and one just inside the true gap may be missed. The edges' error also passes into the formation energies of charged states, and of those with a shallow or localised carrier.", "At some charges this defect may be lower with a carrier that traps itself beside it, since such a trap wasn't sought at every charge. So the values that this is likeliest to change aren't given, and the others are for the structures that were found."]}, "run_times": {"this_property": ["Our DFT code, r²SCAN single point (76 atoms, 15 k-points): 15 s on 16 vCPUs (AMD EPYC).", "Our DFT code, HSE06 single point with band energies (76 atoms, 6 k-points, bands at 1 k-point): 6.0 min on 32 vCPUs (Intel Xeon).", "Our DFT code, r²SCAN single point with band energies (76 atoms, 24 k-points, bands at 4 k-points): 31 s on 16 vCPUs (AMD EPYC).", "Our DFT code, r²SCAN DFPT Γ-point phonons, permittivity and Born charges with their ground state (76 atoms, 15 k-points, further k-points of its own for the field's response): 10 min on 16 vCPUs (AMD EPYC).", "pydefect, finite-size charge corrections, 18 runs: 2 to 5 s each on 4 vCPUs, summing to 58 s.", "Our DFT code, r²SCAN single point, 6 runs (1 k-point): from 88 s (153 atoms, charged cell) to 7.7 min (153 atoms, spin-polarised) on 4 vCPUs (Intel Xeon), summing to 23 min.", "Its runs, timed or not, include those on the perfect crystal, and any on an element, but not those behind its hull of competing phases."]}}